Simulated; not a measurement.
{"formula": "Rb3Tl2Br5", "space_group": "C2/m", "property": "Bader charges", "method": {"name": "r²SCAN+rVV10, with Bader's analysis of the density", "program": "our DFT code", "known_error": "In our tests on over 100 crystals, our DFT code's and VASP's mean charges of an element differed by 0.01 e in the median, and by about 0.3 e at most, in perchlorates, where our DFT code's match a calculation with all the electrons."}, "notes": ["Sites are numbered by element in the order of the structure's list, and are given only where an element's atoms differ by 0.05 e or more.", "A Bader charge is not an oxidation state: in a salt it's usually smaller, and in an alloy it also counts how the atoms share the space.", "Our own script averages the atoms' charges, and gives any maximum of the density on a bond between two like atoms of a non-metal or metalloid to those atoms.", "The values leave out spin–orbit coupling.", "The remaining notes are on the crystal's structure and ground state.", "Without spin–orbit coupling, the gap in r²SCAN+rVV10 of a halide of Tl or Pb is typically about 10% too narrow.", "With spin–orbit coupling a gap in r²SCAN+rVV10 is usually too narrow, so it needn't be nearer the real one than the gap without."], "values": {"mean_charges_e": {"Rb": 0.83, "Tl": 0.67, "Br": -0.77}, "charges_of_unlike_sites_e": {"Br1": -0.73, "Br2": -0.75, "Br3": -0.81}, "mean_basin_volumes_Å3": {"Rb": 29.2, "Tl": 34.0, "Br": 44.9}}, "structure": {"cell": {"a": 15.809, "b": 4.779, "c": 11.651, "beta": 119.36}, "sites": [["Rb", "2a", 0, 0, 0], ["Rb", "4i", 0.2015, 0, 0.7955], ["Tl", "4i", 0.4014, 0, 0.5978], ["Br", "2c", 0, 0, 0.5], ["Br", "4i", 0.1973, 0, 0.3074], ["Br", "4i", 0.4009, 0, 0.1044]], "relaxed_in": "r²SCAN+rVV10", "starting_structure": "a calculated one from the Alexandria database"}, "ground_state": {"method": "r²SCAN+rVV10", "program": "our DFT code", "energy_above_hull_meV_per_atom": 18, "magnetic_order": "none"}, "run_times": {"this_property": ["Our DFT code, r²SCAN+rVV10 single point with Bader charges (10 atoms, 108 k-points): 6 s on 16 vCPUs (AMD EPYC)."]}}